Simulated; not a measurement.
{"formula": "KZnMoF6", "space_group": "Imma", "property": "band gap", "method": {"name": "HSE06, without phonons or spin–orbit coupling", "program": "dft", "known_error": "In our one test on a magnet of a 4d or 5d metal HSE06's gap was about 2 eV wider than the measured one, and in 44 magnetic insulators of 3d metals it missed by 0.7 eV on average."}, "notes": ["Excitations within a partly filled d shell can absorb light far below this gap.", "An atomic sphere holds only a third to three quarters of a 4d or 5d ion's spin.", "Coordinates of k are in the reciprocal axes of the conventional cell.", "The remaining notes are on the crystal's structure and ground state.", "The gap in r²SCAN+U may be too narrow, but a U on Mo or W can also open a gap in a crystal that is really a metal.", "r²SCAN+U can choose the wrong magnetic order, or give one to a crystal that really has none."], "structure": {"cell": {"a": 7.34, "b": 7.592, "c": 10.773}, "sites": [["K", "4e", 0, 0.25, 0.5471], ["Zn", "4c", 0.25, 0.25, 0.25], ["Mo", "4a", 0, 0, 0], ["F", "4e", 0, 0.25, 0.3036], ["F", "4e", 0, 0.25, 0.921], ["F", "16j", 0.2147, 0.0609, 0.115]], "relaxed_in": "r²SCAN+U (U = 2.7 eV on Mo)", "starting_structure": "a calculated one from the Alexandria database"}, "values": {"band_gap_eV": 4.04, "gap_type": "indirect, but nearly direct", "valence_top_at": "zone-boundary point k = (0, 0.5, 0.5)", "conduction_bottom_at": "Γ", "least_direct_gap_eV": 4.06, "least_direct_gap_at": "Γ", "sizes_of_the_largest_moments_within_atomic_spheres_μB": {"Mo": 1.74}}, "ground_state": {"method": "r²SCAN+U", "program": "dft", "energy_above_hull_meV_per_atom": 39, "band_gap_eV": 4.04, "magnetic_order": "antiferromagnetic"}, "run_times": {"this_property": ["HSE06 single point with band energies (18 atoms, 16 k-points, bands at 3 k-points, spin-polarised): 28 s on 16 vCPUs (AMD EPYC).", "PBEsol+U single point (18 atoms, 2×2×2 k-mesh, spin-polarised): 11 s on 4 vCPUs (Intel Xeon).", "HSE06 single point (18 atoms, 16 k-points, spin-polarised): 11 s on 16 vCPUs (AMD EPYC).", "Together these used 11 vCPU-minutes."]}}